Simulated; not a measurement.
{"formula": "CsYb2F7", "space_group": "Cmmm", "property": "relaxed structure and formation energy", "method": {"name": "r²SCAN", "program": "dft", "known_error": "On oxides and halides in our tests, it missed measured formation enthalpies by 0.07 eV per atom and volumes by 1% on average. Its competing phases and elements may have used any of our builds. Put on one zero, their energies agreed within 0.13 meV per atom in nine of ten, but about one magnetic run in fifty ended in another state."}, "notes": ["A learned potential took the relaxation's first steps, and DFT finished it. No distortion of lower symmetry was looked for, except any that an order of spins or orbitals brings, so the crystal may be unstable against one.", "A label such as F1 counts that element's sites, in the structure's order.", "The formation energy is relative to bcc Cs, fcc Yb and F₂ molecules.", "r²SCAN binds trivalent Yb too weakly, by about 0.6 eV for each Yb atom beyond its usual error, and divalent YbCl₂ by 0.4, in our tests against measurement. It also puts Yb's filled 4f levels too high, which narrows the gap of a compound of divalent Yb or closes it.", "Beside the open 4f shell of trivalent Ce, Eu or Yb, the gap in r²SCAN usually opens at the 4f levels, and was 4 to 8 times too narrow in our tests on five oxides.", "r²SCAN can choose the wrong magnetic order, or give one to a crystal that really has none."], "caution": "Some of these results are doubtful; see the notes after them.", "structure": {"cell": {"a": 6.889, "b": 11.46, "c": 4.323}, "sites": [["Cs", "2a", 0, 0, 0], ["Yb", "4j", 0, 0.3093, 0.5], ["F", "2c", 0.5, 0, 0.5], ["F", "4i", 0, 0.3022, 0], ["F", "8q", 0.1886, 0.1496, 0.5]], "relaxed_in": "r²SCAN", "before_relaxation": {"source": "a guess, made by putting other elements into another crystal's structure, and relaxing or resizing it with learned potentials", "space_group": "Cmmm", "cell": {"a": 6.891, "b": 11.365, "c": 4.304}, "sites": [["Cs", "2a", 0, 0, 0], ["Yb", "4j", 0, 0.3088, 0.5], ["F", "2c", 0.5, 0, 0.5], ["F", "4i", 0, 0.3016, 0], ["F", "8q", 0.1888, 0.1486, 0.5]]}}, "values": {"formation_energy_eV_per_atom": -3.93, "cohesive_energy_eV_per_atom": 5.02, "band_gap_eV": 1.0, "gap_is_direct": false, "least_direct_gap_eV": 1.11, "density_g_per_cm3": 5.96, "volume_Å3_per_atom": 17.06, "magnetic_order": "ferromagnetic", "kind_of_order_is_decided_in_this_method": false, "net_moment_μB_per_formula_unit": 2.0, "dimensions_of_bonding": 3, "is_polar": false, "nearest_neighbours_Å": {"Yb–F": 2.16, "Cs–F": 3.05}, "neighbours": {"Cs": "10 F (8 at 3.05 and 2 at 3.46 Å) [8 more F at 4.07 to 4.12 Å]", "Yb": "7 F at 2.16 to 2.24 Å [YbF₇ pentagonal bipyramid]", "F1": "2 Yb at 2.19 Å (180° apart)", "F2": "2 Yb at 2.16 Å (176° apart) and 1 Cs at 3.46 Å", "F3": "2 Yb at 2.20 and 2.24 Å (113° apart) and 2 Cs at 3.05 Å"}, "shortest_distances_of_other_pairs_Å": {"Yb–Yb": 3.7}}, "notes_on_the_results": {"notes": ["The lowest orders that were compared lie within 1 meV per magnetic atom of each other, so in this method the crystal would order only below about 10 K, if at all, unless other pairs of spins couple more strongly.", "Through its 7 F, Yb shares edges with 2 Yb, and corners with 3 Yb. That count leaves out Cs.", "No energy above the hull was calculated in this method.", "The magnetic order is undecided, since the lowest states are too close to rank with confidence.", "The band gap is indirect, from the zone-boundary point k = (0, 1, 0) to the zone-boundary point k = (0.5, 0.5, 0.5). Both edges of the gap belong to the minority spin. The least direct gap within one spin lies at the zone-boundary point k = (0, 1, 0). Here k is in the reciprocal axes of the conventional cell.", "The f electrons can settle in several states here, and a plain start needn't reach the lowest. So after a first relaxation and search of the magnetic orders, the DFT code searched for it, on coarse settings and with no symmetry imposed. The r²SCAN structure and order were then found again, starting from that search's orbitals, which may have less symmetry than the structure that is given. A lower state may still exist, as in a larger cell. Each search of the orbitals was also tried with a negligible U, of 10⁻⁶ eV, which can change where it ends. The crystal isn't compared with competing phases, since their orbitals weren't searched in that way. The ground state wasn't run with spin–orbit coupling, since such a run can't be started from chosen orbitals here."]}, "run_times": {"relaxation_and_ground_state": ["The learned potential PET-MAD, first guess at the structure, which DFT may not use (10 atoms): 11 s on 4 vCPUs (Intel Xeon).", "r²SCAN single point, 29 runs: from 32 s (10 atoms, 48 k-points, light settings) to 7.5 min (10 atoms, 120 k-points, spin-polarised) on 4 vCPUs (Intel Xeon), summing to 53 min.", "r²SCAN single point, 9 runs (spin-polarised): from 15 s (20 atoms, 72 k-points, light settings) to 3.0 min (10 atoms, 252 k-points) on 16 vCPUs (Intel Xeon), summing to 7.9 min.", "r²SCAN single point (10 atoms, 120 k-points, spin-polarised): 2.5 min on 8 vCPUs (Intel Xeon).", "r²SCAN relaxation, 4 runs (10 atoms, spin-polarised): from 67 s (120 k-points, 7 steps) to 2.6 min (252 k-points, 6 steps) on 16 vCPUs (Intel Xeon), summing to 6.2 min.", "r²SCAN relaxation, 3 runs (10 atoms, spin-polarised): from 6.8 min (120 k-points, 10 steps) to 20 min (252 k-points, 2 steps) on 4 vCPUs (Intel Xeon), summing to 43 min.", "r²SCAN single point (10 atoms, 120 k-points, light settings): 12 s on 4 vCPUs (Intel Xeon).", "r²SCAN search for the lowest filling of the orbitals, 2 runs (10 atoms, 24 k-points, spin-polarised, light settings): 33 to 40 s each on 8 vCPUs (Intel Xeon).", "r²SCAN search for the lowest filling of the orbitals, 2 runs (10 atoms, 24 k-points, spin-polarised, light settings): 96 s to 1.7 min each on 4 vCPUs (Intel Xeon).", "r²SCAN single point with band energies, 2 runs (10 atoms, 252 k-points, spin-polarised): 6.2 min (bands at 72 k-points) and 8.6 min (bands at 27 k-points) on 4 vCPUs (Intel Xeon).", "Together these used 12 vCPU-hours."]}}